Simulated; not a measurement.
{"formula": "K5AgO2S", "space_group": "P4/mmm", "property": "point defect", "of": {"defect": "Ag vacancy"}, "method": {"name": "DD-RSH-CAM supercell at one k-point, with the atoms held where r²SCAN+rVV10 left them after a search in PBEsol, and corrected for its size", "program": "VASP 6.6.1, with our DFT code for the band gap and the permittivities, and pydefect 0.10.1 for the correction"}, "notes": ["Charges from +3 to −1 were calculated, in a supercell of 54 atoms whose images lie 11.6 Å apart. There, at one mean-value k-point, away from Γ, VASP relaxed 14 defect structures with PBEsol, and then, with r²SCAN+rVV10, the best at each charge that the defect held. A relaxation stops, often at its first step in the second functional, once it is predicted to gain under 4 meV more in the first or 8 meV in the second, and that gain is counted. One that runs out of steps may have up to 50 meV left. The size correction (after Kumagai and Oba) uses a static permittivity of 7.2 to 8.4 by axis.", "VASP then ran DD-RSH-CAM on four of the defect's structures and on the perfect cell, with the atoms held. Those are the states that were stable in r²SCAN or might become so, and the hybrid hasn't tested any other charge. The valence-band top is the perfect cell's highest level, moved by r²SCAN's step from its k-point to the true top, and the gap of 4.7 eV is DD-RSH-CAM's by our DFT code. DD-RSH-CAM's share of exact exchange falls from 100% at short range to 34% at long range, which is the inverse of the crystal's electronic permittivity, and is half way between at 0.4 Å.", "Only the nearest neighbours are listed, so longer bonds may be left out.", "The remaining notes are on the crystal's structure and ground state.", "r²SCAN+rVV10 puts Cu's and Ag's filled d levels too high, so such a compound's gap is typically 0.6 to 1.1 eV too narrow, and can close."], "caution": "Some of these results are doubtful; see the notes after them.", "structure": {"cell": {"a": 5.166, "c": 9.114}, "sites": [["K", "1a", 0, 0, 0], ["K", "4i", 0, 0.5, 0.2394], ["Ag", "1b", 0, 0, 0.5], ["O", "2g", 0, 0, 0.2803], ["S", "1c", 0.5, 0.5, 0]], "relaxed_in": "r²SCAN+rVV10", "starting_structure": "a calculated one from the Open Quantum Materials Database"}, "values": {"host_band_gap_eV": 4.7, "stable_charges": [2, 1, 0, -1], "transition_levels": [{"charges": "+2/+1", "above_valence_band_eV": 0.78, "below_conduction_band_eV": 3.91}, {"charges": "+1/0", "above_valence_band_eV": 2.48, "below_conduction_band_eV": 2.21}, {"charges": "0/-1", "above_valence_band_eV": 3.32, "below_conduction_band_eV": 1.38}]}, "ground_state": {"method": "r²SCAN+rVV10", "program": "our DFT code", "energy_above_hull_meV_per_atom": 33, "magnetic_order": "none"}, "notes_on_the_results": {"notes": ["As the Fermi level rises through the gap, the defect's charge goes from +2 to +1, then 0, then −1. (+2/+1) lies 0.78 eV above the valence-band top and 3.91 eV below the conduction-band bottom. (+1/0) lies 2.48 eV above the valence-band top and 2.21 eV below the conduction-band bottom. (0/−1) lies 3.32 eV above the valence-band top and 1.38 eV below the conduction-band bottom.", "Counting from the valence-band top, the study from r²SCAN+rVV10's energies, in HSE06's gap of 2.9 eV, has (+1/0) at 0.87 eV; (0/−1) at 1.59 eV. That puts (+1/0) 2.07 eV and (0/−1) 1.35 eV below HSE06's conduction-band bottom.", "At a charge of −1, its 2 nearest O (at first 2.00 Å away) move about 0.1 Å outwards. At a charge of 0, with one unpaired electron and 81% of the atoms' spin on one O, its 2 nearest O (at first 2.00 Å away) move about 0.05 Å inwards. At a charge of +1, one O atom nearby moves 1.2 Å towards the site, and then has 1 O at 1.56 Å, while one other O atom moves 1.2 Å towards the site. At a charge of +2, with one unpaired electron and 98% of the atoms' spin on two O, one O atom nearby moves 1.3 Å towards the site, and then has 1 O at 1.47 Å, while one other O atom moves 1.2 Å towards the site.", "At a charge of +2, DD-RSH-CAM leaves a force of 5.8 eV/Å, net of any in the perfect cell, on an atom, so that state might gain up to some tenths of an eV by relaxing.", "At a charge of 0 and −1 at least one starting structure didn't settle, or rearranged the whole cell, and is left out.", "In the study in r²SCAN, the last hole at a charge of +2 is bound hardly more deeply, if at all, than one that traps itself in the perfect crystal, which gains 0.43 eV with its self-interaction avoided. So it may belong or pass to the host, and that charge may not be stable. In our tests on nine oxides of Zn, Cd or main-group metals, DD-RSH-CAM's gap was always wider than the measured one, by 0.7 eV on average. So this gap may be too wide, and levels may lie nearer one edge or both than is given."], "on_the_method": {"known_error": "This sort of defect wasn't checked systematically, but donors' levels deeper than 0.1 eV were 0.4 eV from measured ones on average, and anion vacancies' 0.2 eV."}}, "run_times": {"this_property": ["Our DFT code, r²SCAN DFPT permittivity and Born charges with their ground state (9 atoms, 64 k-points, further k-points of its own for the field's response): 16 s on 4 vCPUs (Intel Xeon 6975P-C).", "Our DFT code, RPA@r²SCAN dielectric matrix at one q-point with its ground state (9 atoms, 4 k-points, 1,015 empty bands, 150 eV screening cutoff): 44 s on 16 vCPUs (Intel Xeon).", "Our DFT code, DD-RSH-CAM single point (9 atoms, 75 k-points): 37 s on 16 vCPUs (Intel Xeon).", "Our DFT code, DD-RSH-CAM's screened stand-in single point with band energies (9 atoms, 75 k-points, bands at 3 k-points): 75 s on 16 vCPUs (Intel Xeon).", "Our DFT code, r²SCAN single point, 2 runs (9 atoms): 5 s (75 k-points) and 7 s (150 k-points) on 4 vCPUs.", "Our DFT code, r²SCAN single point with band energies, 3 runs (9 atoms): from 5 s (75 k-points, bands at 22 k-points) to 15 s (75 k-points, bands at 45 k-points) on 4 vCPUs (Intel Xeon), summing to 34 s.", "Our DFT code, HSE06 single point with band energies (9 atoms, 75 k-points, bands at 3 k-points): 51 s on 16 vCPUs (Intel Xeon).", "Our DFT code, r²SCAN DFPT Γ-point phonons, permittivity and Born charges with their ground state (9 atoms, 64 k-points, further k-points of its own for the field's response): 59 s on 4 vCPUs (Intel Xeon Platinum 8488C).", "pydefect, finite-size charge corrections, 17 runs: 2 to 4 s each on 4 vCPUs (AMD EPYC), summing to 46 s.", "Its runs, timed or not, include those on the perfect crystal, and the semilocal search for the defect's structures."]}}